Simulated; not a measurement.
{"what": "the O 1s and Hf 4f XPS lines at a defect", "defect": "a vacancy of O", "passivant": "H", "place": "2.0 Å into the amorphous HfO₂ from interface 1, monolayer WSe₂ under amorphous HfO₂", "stack": "amorphous HfO₂ on monolayer WSe₂", "series": ["XPS lines: the passivants of one O vacancy (at O132, a vacancy of O) in a stack of amorphous HfO₂ on monolayer WSe₂, by the passivant"], "model": "The clean cell has 210 atoms and is 13.2 × 11.4 Å in the plane. It repeats 6 Å of monolayer WSe₂ and 14 Å of amorphous HfO₂, with no vacuum. The periodic stack alternates unstrained monolayer WSe₂ with amorphous HfO₂, whose outermost O atoms are 12 Å apart, across van der Waals gaps. Two Se atoms have weak bonds, of 3.2 and 3.3 Å, to exposed Hf. The oxide's faces have 2.7 hydroxyl groups per nm². The oxide was melted and quenched alone, between flat walls, on the learned potential NEP89, and then annealed on the learned potential PET-MAD, while a restraint kept the film from polarising along the normal. This one was chosen from 8 that r²SCAN+rVV10 relaxed, by their energies, gaps, built-in fields and odd coordinations. r²SCAN+rVV10 aged it by keeping whichever of 126 local disturbances lowered it, and relaxed its atoms and its period. It is one model of many possible local structures.", "method": "XPS binding energies by ΔSCF in VASP 6.6.1, with plane waves to 420 eV and PAW potentials, in the screened hybrid HSE06, the meta-GGA r²SCAN and the GGA PBEsol, each self-consistent. A binding energy is the total energy with one core electron taken from one atom, less the ground state's, with the atoms held. The valence electrons relax about the hole. The hole is spherical and has no spin, and the other core electrons are frozen, so there are no multiplets, spin–orbit splittings, satellites or widths. The structures were relaxed beforehand in our DFT code's HSE06 with D3(BJ). The runs have the one k-point (¼, ¼, ¼). The electron leaves the cell, and the hole's periodic images are removed by this study's own solution of Komsa and Pasquarello's model, with the layers' calculated optical permittivities. That leaves a lone hole at its nearest interface, with the thick layer on each side going on for ever, and with any layer of under 8.5 Å between them as it is. No layer has free carriers. That model has 0.9 Å of vacuum on each side of the monolayer, which best fitted the calculated potential about holes in such stacks. The defect has the lowest form that a search found near its site, from starts that were built by rule or proposed by learned potentials. It's named as it was built, and its bonds show what it became. Only a few of the added and near atoms have a hole. Most near ones were picked for a bond to an added atom or for the largest change of their potential in our DFT code, so they aren't typical. Each charge has the spin that a search for lower electronic states found in our DFT code, and keeps it with the hole. Of the charges that stayed at the defect, those given are up to three that HSE06 has lowest as the Fermi level crosses the gap of monolayer WSe₂, with the one at its top, and the neutral one of a bare O vacancy. None under −4 was tried, and those over +4 only for some impurities and added protons. The defect's own images are removed by that model too, with static permittivities, and its cell is lined up with the clean stack at the far atoms. The PAW files are H, Hf_sv_GW, O, Se_GW and W_sv_GW. VASP's warning from BRMIX comes once, as a charged cell's run starts from neutral atoms' densities, and is harmless there. Where mixing didn't settle, a run went on by direct minimisation, and any error from FEXCP is that first try's.", "known_errors": "Against measurements, this study's HSE06 values (r²SCAN's at metals) were off on average by 0.32 eV (28.4%) in 55 shifts of atoms at interfaces or defects (with the right sign in 50 of the 51 of 0.3 eV or more), 0.33 eV (12.1%) in 16 shifts between layers (with the right sign in 16 of the 16 of 0.3 eV or more) and 0.42 eV (42% of a typical shift of 1 eV) in 38 lines counted from another element's or from a metal's Fermi level. Our marks are 25% with nine right signs in ten for each of the first two groups, and 0.5 eV for the third. By those, the first misses. Without GeO₂'s values, whose miss led us to change Ge's PAW file, the first group was 0.29 eV (26.6%) off, and the first misses. 49 more measured values have no calculated one. A measured peak's assignment to a bonding is itself often inferred, and some were measured on another shell, as Ga's and Ge's 3d. Of the shifts in the first two groups, O's 12 were 0.50 eV (32.1%) off. As a test of the frozen core, HSE06's shifts between gas molecules were set against all-electron ΔSCF in PySCF: O 1s was, on average over 15 shifts, 0.02 eV (1%) off; Hf 4f was, on average over 3 shifts, 0.29 eV (21%) too large. In r²SCAN, a cell of twice the area moved six shifts in three clean stacks by up to 0.04 eV (4% of a shift of 1 eV), and a 4 × 4 mesh of k-points by up to 0.01. A shift between two layers includes this model's interface dipole. Its error can only be judged from the band offsets, which have the functional's own error too. Over this study's defects the size checks average 0.02, 0.03 and 0.07 eV at charges 0, ±1 and ±2 (about 9, 3 and 6% of the initial-state changes), though far-reaching forms have none. At ±3 and ±4, where few have one, the correction for the defect's images averages 0.4 eV (25%). No higher charge has one, so those are the least sure. ", "notes": ["With the defect in charge +3, the passivant has left the vacancy's neighbours, and bonds only to O107; H211 lies 3.0 Å from the site of O132, on which it was put; 15 bonds beyond the defect's own atoms have formed or broken, so the changes include a rearrangement of the stack; the far atoms' levels scatter by up to 0.16 eV about the model of its charge (16% of a shift of 1 eV), so the correction and line-up that all its values share are less sure.", "A hole and its periodic images can pull an empty level under the filled ones, and the lowest state then has electrons in that level, which sudden photoemission need not put there. Where that happened or was likely, or the run didn't settle, the value is instead that of the state which direct minimisation reaches from the ground state's orbitals, with no empty bands, of which VASP warns. That is so in PBEsol for Hf73 in charge +3."], "conventions": "A shift is positive where the binding energy is higher, and counts from a layer's mean line in the clean stack: O 1s and Hf 4f from that of the amorphous HfO₂. A mean line is that of the layer's regular inner atoms, with their mean initial state and the mean screening of up to three of them. A shift's initial-state part is that of the core's Kohn–Sham level in the ground state, and its final-state part is the rest, which comes from how the hole is screened. Each binding energy is calculated as a difference from the same line in a gas, and put on an absolute scale by the measured O 1s at 539.9 eV in H₂O (as given in Huang, J. Chem. Theory Comput., 20, 7990, 2024). A shift uses no measured value. The valence edge of monolayer WSe₂ is the lone sheet's, at the layer's middle in the clean stack, in each functional's own bands, and a crystal's includes spin–orbit coupling. Its distance from this cell's last filled level is our DFT code's, with r²SCAN's for PBEsol. A measurement from the Fermi level is higher by that level's height over the edge. An IAO charge is an atom's charge in our DFT code's intrinsic atomic orbitals, in HSE06, without the hole. Atoms keep their numbers in the clean stack. A depth counts from the plane that divides two layers, which an interface's own atoms can lie on either side of. Interface 1 is monolayer WSe₂ under amorphous HfO₂. Interface 2 is monolayer WSe₂ over amorphous HfO₂. Added atoms follow the last. A change is an atom's binding energy with the defect, less its own in the clean stack. Places in Å count from the defect's centre, with z across the layers.", "mean_lines_of_the_clean_stack": [{"line": "Hf 4f", "layer": "amorphous HfO₂", "inner_atoms": 29, "of_which_a_hole_counts_in_the_mean": 3, "shift_eV": "the zero", "Hf 4f binding energy from the valence edge of monolayer WSe₂, less that of gaseous HfF₄ from the vacuum, eV": {"HSE06": -9.31, "r²SCAN": -9.08, "PBEsol": -8.93}, "standard_deviation_of_their_initial_state_shifts_in_PBEsol_eV": 0.28, "slope_of_the_layer's_initial_state_shifts_along_z_in_PBEsol_eV_per_nm": -0.06, "part of the line that is screening by the other layers, in the continuum model, eV": 0.0}, {"line": "O 1s", "layer": "amorphous HfO₂", "inner_atoms": 68, "of_which_a_hole_counts_in_the_mean": 3, "shift_eV": "the zero", "O 1s binding energy from the valence edge of monolayer WSe₂, eV": {"HSE06": 529.74, "r²SCAN": 529.91, "PBEsol": 530.18}, "standard_deviation_of_their_initial_state_shifts_in_PBEsol_eV": 0.26, "slope_of_the_layer's_initial_state_shifts_along_z_in_PBEsol_eV_per_nm": -0.06, "part of the line that is screening by the other layers, in the continuum model, eV": 0.0}], "the_same_atoms_in_the_clean_stack": [{"atom": "O107", "place": "1.3 Å into the amorphous HfO₂ from interface 1", "bonds_angstrom": {"Hf87": 1.917, "Hf55": 1.998}, "bond_angles_degrees": [104], "iao_charge": -0.74, "O 1s shift, eV": {"HSE06": -0.77, "r²SCAN": -0.73, "PBEsol": -0.71}, "parts_of_PBEsol's_shift_eV": {"initial_state": -0.66, "final_state": -0.05}}, {"atom": "Hf94", "place": "1.6 Å into the amorphous HfO₂ from interface 1", "bonds_angstrom": {"O150": 1.964, "O136": 1.996, "O132": 2.073, "O128": 2.089, "O185": 2.182}, "iao_charge": 1.53, "Hf 4f shift, eV": {"HSE06": 0.1, "r²SCAN": 0.08, "PBEsol": 0.07}, "parts_of_PBEsol's_shift_eV": {"initial_state": 0.19, "final_state": -0.12}}, {"atom": "Hf73", "place": "3.4 Å into the amorphous HfO₂ from interface 1", "bonds_angstrom": {"O185": 2.011, "O193": 2.054, "O197": 2.063, "O173": 2.089, "O132": 2.117, "O157": 2.122}, "iao_charge": 1.49, "Hf 4f shift, eV": {"HSE06": -0.26, "r²SCAN": -0.26, "PBEsol": -0.25}, "parts_of_PBEsol's_shift_eV": {"initial_state": -0.28, "final_state": 0.03}}], "with_the_defect": [{"charge": "+3", "net_spin_moment_mu_B": 0, "Fermi levels at which our DFT code's HSE06 has it lowest of the charges that stayed at the defect, in eV over the valence edge of monolayer WSe₂ where that layer comes nearest, in a gap of 1.75 eV": [0.0, 0.87], "place": "0.9 Å into the amorphous HfO₂ from interface 1", "new_bonds_angstrom": {"Hf59–O190": 2.3, "Hf64–O194": 2.27, "Hf72–O199": 2.27, "Hf73–O162": 2.48, "Hf87–O142": 2.5, "Hf91–O163": 2.46, "O107–H211": 0.96}, "broken_bonds_angstrom": {"Hf51–O122": 3.5, "Hf54–O148": 3.17, "Hf59–O137": 2.86, "Hf62–O178": 3.39, "Hf64–O101": 2.84, "Hf68–O185": 4.09, "Hf80–O194": 3.62, "Hf86–O162": 3.9, "Hf91–O140": 2.83}, "atoms_with_a_hole": [{"atom": "O107", "which": "bonded to the added H", "place": "1.6 Å into the amorphous HfO₂ from interface 1", "bonds_angstrom": {"H211": 0.964, "Hf87": 2.128, "Hf55": 2.132}, "bond_angles_degrees": [96, 123, 126], "iao_charge": -0.76, "O 1s shift, eV": {"HSE06": 2.14, "r²SCAN": 2.13, "PBEsol": 1.94}, "parts_of_PBEsol's_shift_eV": {"initial_state": 1.24, "final_state": 0.7}, "change_eV": {"HSE06": 2.91, "r²SCAN": 2.85, "PBEsol": 2.65}, "parts_of_PBEsol's_change_eV": {"initial_state": 1.9, "final_state": 0.75}}, {"atom": "Hf94", "which": "4.6 Å from the defect's centre", "place": "1.4 Å into the amorphous HfO₂ from interface 1", "bonds_angstrom": {"O185": 1.943, "O150": 1.957, "O136": 1.98, "O128": 2.012, "Se7": 3.15}, "iao_charge": 1.51, "Hf 4f shift, eV": {"HSE06": 0.4, "r²SCAN": 0.35, "PBEsol": 0.31}, "parts_of_PBEsol's_shift_eV": {"initial_state": 0.53, "final_state": -0.22}, "change_eV": {"HSE06": 0.3, "r²SCAN": 0.27, "PBEsol": 0.24}, "parts_of_PBEsol's_change_eV": {"initial_state": 0.34, "final_state": -0.1}}, {"atom": "Hf73", "which": "4.8 Å from the defect's centre", "place": "3.5 Å into the amorphous HfO₂ from interface 1", "bonds_angstrom": {"O185": 1.972, "O193": 2.008, "O157": 2.069, "O173": 2.071, "O197": 2.117, "O162": 2.475}, "iao_charge": 1.55, "Hf 4f shift, eV": {"HSE06": 0.5, "r²SCAN": 0.44, "PBEsol": 0.45}, "parts_of_PBEsol's_shift_eV": {"initial_state": 0.46, "final_state": -0.01}, "change_eV": {"HSE06": 0.76, "r²SCAN": 0.7, "PBEsol": 0.7}, "parts_of_PBEsol's_change_eV": {"initial_state": 0.75, "final_state": -0.05}}], "near_atoms_angstrom": {"H211": [0.0, 0.0, 0.0], "O107": [0.53, -0.46, 0.66], "Se33": [0.0, 0.7, -2.54], "Hf87": [-0.16, -0.87, 2.63], "O176": [-1.48, 0.74, 2.26], "Hf55": [2.52, 0.03, 1.23], "O161": [0.96, 0.78, 3.23], "O110": [1.86, -1.36, 2.63], "O186": [2.78, 1.97, 1.22], "Se18": [-1.61, -2.14, -2.52], "Se30": [1.65, -2.16, -2.49], "O185": [-2.85, -2.2, 0.9], "O168": [0.29, 3.38, 1.53], "Hf96": [-0.46, 2.28, 3.2], "O197": [-0.35, -3.02, 2.65], "O158": [4.06, -0.84, 0.38], "Se4": [3.29, 0.7, -2.48], "Hf94": [-4.42, -1.13, 0.47], "Hf73": [-2.46, -3.17, 2.57]}, "PBEsol's initial-state changes of the near atoms' lines, with no hole, eV": {"O107 1s": 1.9, "Se33 3d": 0.42, "Hf87 4f": 0.66, "O176 1s": 0.41, "Hf55 4f": 0.86, "O161 1s": 0.49, "O110 1s": 0.12, "O186 1s": 0.59, "Se18 3d": 0.25, "Se30 3d": 0.28, "O185 1s": 0.46, "O168 1s": 0.54, "Hf96 4f": 0.29, "O197 1s": 0.61, "O158 1s": 0.84, "Se4 3d": 0.28}}, {"charge": "+1", "net_spin_moment_mu_B": 0, "Fermi levels at which our DFT code's HSE06 has it lowest of the charges that stayed at the defect, in eV over the valence edge of monolayer WSe₂ where that layer comes nearest, in a gap of 1.75 eV": [0.88, 1.75], "place": "1.9 Å into the amorphous HfO₂ from interface 1", "new_bonds_angstrom": {"Hf73–H211": 2.2, "Hf94–H211": 2.17}, "broken_bonds_angstrom": {"Hf80–O194": 2.96}, "atoms_with_a_hole": [{"atom": "O107", "which": "3.3 Å from the defect's centre", "place": "1.4 Å into the amorphous HfO₂ from interface 1", "bonds_angstrom": {"Hf87": 1.92, "Hf55": 1.996}, "bond_angles_degrees": [102], "iao_charge": -0.74, "O 1s shift, eV": {"HSE06": -0.62, "r²SCAN": -0.59, "PBEsol": -0.58}, "parts_of_PBEsol's_shift_eV": {"initial_state": -0.5, "final_state": -0.08}, "change_eV": {"HSE06": 0.16, "r²SCAN": 0.14, "PBEsol": 0.12}, "parts_of_PBEsol's_change_eV": {"initial_state": 0.16, "final_state": -0.04}}, {"atom": "Hf94", "which": "bonded to the added H", "place": "1.5 Å into the amorphous HfO₂ from interface 1", "bonds_angstrom": {"O150": 1.941, "O136": 1.974, "O128": 2.004, "O185": 2.158, "H211": 2.172, "Se7": 3.259}, "iao_charge": 1.48, "Hf 4f shift, eV": {"HSE06": 0.45, "r²SCAN": 0.39, "PBEsol": 0.34}, "parts_of_PBEsol's_shift_eV": {"initial_state": 0.64, "final_state": -0.3}, "change_eV": {"HSE06": 0.35, "r²SCAN": 0.31, "PBEsol": 0.27}, "parts_of_PBEsol's_change_eV": {"initial_state": 0.46, "final_state": -0.19}}, {"atom": "Hf73", "which": "bonded to the added H", "place": "3.4 Å into the amorphous HfO₂ from interface 1", "bonds_angstrom": {"O185": 1.997, "O193": 2.033, "O173": 2.036, "O197": 2.073, "O157": 2.075, "H211": 2.198}, "iao_charge": 1.45, "Hf 4f shift, eV": {"HSE06": 0.15, "r²SCAN": 0.12, "PBEsol": 0.1}, "parts_of_PBEsol's_shift_eV": {"initial_state": 0.13, "final_state": -0.03}, "change_eV": {"HSE06": 0.4, "r²SCAN": 0.38, "PBEsol": 0.35}, "parts_of_PBEsol's_change_eV": {"initial_state": 0.41, "final_state": -0.06}}], "near_atoms_angstrom": {"H211": [0.0, 0.0, 0.0], "Hf94": [-2.1, 0.42, -0.38], "Hf73": [-0.13, -1.55, 1.55], "O185": [-1.85, -1.52, 0.53], "Hf87": [2.13, 0.7, 1.15], "O157": [0.42, 0.16, 2.58], "O197": [1.93, -1.5, 1.39], "O176": [0.88, 2.39, 1.22], "O136": [-2.07, 1.53, 1.25], "O107": [3.08, 1.13, -0.46], "Hf58": [-0.65, 2.03, 2.63], "O150": [-2.58, 2.14, -1.13], "Se18": [0.73, -0.64, -3.46], "O193": [0.19, -3.56, 1.49], "O128": [-3.93, -0.35, -0.12], "O173": [-0.82, -2.25, 3.33], "Se21": [-0.9, 2.22, -3.5]}, "PBEsol's initial-state changes of the near atoms' lines, with no hole, eV": {"Hf94 4f": 0.46, "Hf73 4f": 0.41, "O185 1s": 0.46, "Hf87 4f": 0.04, "O157 1s": 0.24, "O197 1s": 0.27, "O176 1s": 0.11, "O136 1s": 0.24, "O107 1s": 0.16, "Hf58 4f": 0.11, "O150 1s": 0.3, "Se18 3d": 0.12, "O193 1s": 0.22, "O128 1s": 0.55, "O173 1s": 0.31, "Se21 3d": 0.12}}], "agreement_of_the_functionals_on_the_changes": {"margin": 0.1, "all methods": {"on_each_atom's_sign": {"agree": 6, "disagree": 0}, "on_each_pair's_order": {"agree": 12, "disagree": 0, "too_close_to_tell": 3}}, "r²SCAN against HSE06": {"on_each_atom's_sign": {"agree": 6, "disagree": 0}, "on_each_pair's_order": {"agree": 12, "disagree": 0, "too_close_to_tell": 3}, "mean_difference": -0.0383, "mean_absolute_difference_as_percent_of_the_mean_size": 4.7, "mean_absolute_difference_in_changes_between_atoms_as_percent_of_their_mean_size": 2.2}, "PBEsol against HSE06": {"on_each_atom's_sign": {"agree": 6, "disagree": 0}, "on_each_pair's_order": {"agree": 12, "disagree": 0, "too_close_to_tell": 3}, "mean_difference": -0.0917, "mean_absolute_difference_as_percent_of_the_mean_size": 11.3, "mean_absolute_difference_in_changes_between_atoms_as_percent_of_their_mean_size": 7.8}}, "median minutes for one hole on 32 CPUs, with each functional starting from the last one's orbitals": {"PBEsol": 5.7, "r²SCAN": 6.2, "HSE06": 31.6}, "run_times": ["single points of the ground state in VASP, in PBEsol, then r²SCAN, then HSE06, 3 runs (210 atoms): 2,912 to 4,019 s each on 32 vCPUs (AMD EPYC, Intel Xeon).", "single points with a core hole in VASP, in PBEsol, then r²SCAN, then HSE06, 15 runs (210 atoms): 1,722 to 4,719 s each on 32 vCPUs (AMD EPYC, Intel Xeon).", "single points with a core hole and no empty bands in VASP, from PBEsol's ground state, in PBEsol (210 atoms): 457 s on 32 vCPUs (AMD EPYC)."]}